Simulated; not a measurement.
{"formula": "TlBi2O4Br", "space_group": "P4/mmm", "property": "refractive index and optical absorption", "method": {"name": "r²SCAN by independent particles, moved to HSE06's gap, without excitons, local fields, phonons or spin–orbit coupling", "program": "dft", "known_error": "In our tests on 54 crystals with direct gaps over 1.2 eV, it missed the refractive index measured below the gap by 3% on average, while Abbe numbers were about a quarter too high, and absorption near the edge was often only half the measured."}, "notes": ["If p, d or f levels of Tl and Bi form a band edge, spin–orbit coupling mixes them, which can brighten a weak or forbidden transition, though not one that parity forbids, and can shrink the spread between polarisations.", "The onsets share the error of HSE06's gap. In our tests on ten halides of Tl or Pb, HSE06 without spin–orbit coupling missed the measured gap by 0.3 eV on average, either way.", "Coordinates of k are in the reciprocal axes of the conventional cell.", "The remaining notes are on the crystal's structure and ground state.", "The gap in r²SCAN is typically 20 to 30% too narrow, by our tests.", "With spin–orbit coupling a gap in r²SCAN is usually too narrow, so it needn't be nearer the real one than the gap without."], "caution": "Some of these results are doubtful; see the notes after them.", "values": {"refractive_index_at_long_wavelengths": 2.35, "electronic_permittivity": 5.55, "refractive_index_at_589_nm": 2.47, "refractive_index_at_589_nm_by_polarisation": {"across c": 2.51, "along c": 2.4}, "birefringence_at_long_wavelengths": 0.101, "birefringence_at_589_nm": 0.106, "abbe_number": null, "onset_of_direct_absorption_at_1_per_μm_eV": 3.06, "onset_above_band_gap_eV": 0.78, "onset_of_direct_absorption_at_10_per_μm_eV": 3.92, "direct_absorption_at_589_nm_per_μm": 0, "efficiency_of_an_ideal_solar_cell_0.5_μm_thick_by_direct_absorption_percent": 2.6}, "structure": {"cell": {"a": 3.88, "c": 9.307}, "sites": [["Tl", "1a", 0, 0, 0], ["Bi", "2h", 0.5, 0.5, 0.2678], ["Br", "1b", 0, 0, 0.5], ["O", "4i", 0, 0.5, 0.1498]], "relaxed_in": "r²SCAN", "starting_structure": "a calculated one, made by putting other elements into a structure from the Materials Project or the Crystallography Open Database and relaxing it with the learned potential PET-OMat"}, "ground_state": {"method": "r²SCAN", "program": "dft", "energy_above_hull_meV_per_atom": 0, "magnetic_order": "none"}, "notes_on_the_results": {"notes": ["Every transition is moved up by 0.61 eV, which makes the least direct gap 3.04 eV, as in HSE06. The band gap in HSE06 is 2.28 eV, and without phonons nothing is absorbed between the two.", "The transition across r²SCAN's least direct gap, at a point near k = (0.04, 0, 0), is weak: its Kane energy 2|p|²/m is 0.85 eV, as a mean over polarisations (0.00 across c and 2.5 along c). The first transition at that point whose mean Kane energy is 1 eV or more lies 0.54 eV higher.", "Some polarisation reaches 1 per μm at 3.04 eV, and at 3.49 eV all of them do, a spread of 0.45 eV. By axis, it is first reached at 3.49 eV across c and 3.04 eV along c.", "Up to 10 eV, the mean ε₂, smoothed by 0.1 eV, has peaks of 4.7 at 4.4 eV and 9.4 at 6.9 eV.", "The mean index rises by 0.0996 from 656 to 486 nm, for an Abbe number of 14.8, which doesn't count, since with phonons the crystal would absorb some of that light across its indirect gap.", "Sunlight (AM1.5G) offers 9.2 mA/cm² above the band gap of 2.28 eV, of which a film 500 nm thick on a mirror, with no reflection at its front, absorbs 1.4 by direct transitions. With only the radiative loss of a perfect absorber with that gap, a film's efficiency would be 2.6%. With so indirect a gap a real film also absorbs with a phonon's help, as silicon does, and could be far more efficient.", "Spin–orbit coupling, which is left out, narrows the least direct gap by 0.21 eV, and may move the onsets by as much."]}, "run_times": {"this_property": ["HSE06 single point with band energies (8 atoms, 72 k-points, bands at 4 k-points): 11 s on 16 vCPUs (AMD EPYC).", "r²SCAN single point with independent-particle optics (8 atoms, 147 k-points, 66 bands, k·p interpolation between the k-points): 21 s on 4 vCPUs (AMD EPYC).", "r²SCAN single point with independent-particle optics (8 atoms, 147 k-points, 1 k-point for the optics, 13 empty bands): 6 s on 4 vCPUs (AMD EPYC).", "Together these used 4.7 vCPU-minutes."]}}